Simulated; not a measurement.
{"formula": "InP", "space_group": "F-43m", "property": "a dopant's or impurity's charge states, levels and formation energy", "of": {"defect": "K on In's site"}, "series": ["Guests on In's site in InP (F-43m)", "K on In's site in different crystals"], "results": {"r²SCAN+rVV10": {"method": {"name": "r²SCAN+rVV10 supercell at one k-point, searched from several starting structures in PBEsol, corrected for its size, and set against HSE06's band edges, with the energies of the states that are stable or nearly so from a larger supercell of 128 atoms at four k-points", "program": "VASP 6.6.1 for the supercells and the alignment of the band edges, and our DFT code for the host's permittivities, gap in HSE06 and competing phases, with our own scripts for the search, the relaxations and the size correction", "known_error": "As it's run here, against 16 measured levels of s and p elements on a site (12 in Si or Ge), this method was 0.09 eV off on average, or 7% of the gap (34% at worst), where guessing mid-gap is 31% off. That passed our mark. It gave no value for 2 more. The tests of the method as it's run here weren't blind: the calculation, and our rules for which values count, were refined after results on those cases had been seen, though nothing was fitted to them. Localised holes have come out as much as 0.8 eV too deep, which for Zn in Ga₂O₃ was 108% of the measured depth. Formation energies were checked only for 8 interstitial 3d metals in Si, and were 0.43 eV (16%) from measured ones on average, and mostly too low.", "formation_energies": "They are VASP's, all lowered by 0.01 eV, which is our DFT code's difference from it on single points at a charge of −2, each with its own elements. That is because VASP's PAW files here are lighter."}, "values": {"host_band_gap_in_HSE06_eV": 1.42, "stable_charges": [0, -1, -2], "further_charges_may_be_stable": true, "transition_levels": [{"charges": "0/-1", "above_valence_band_eV": null, "below_conduction_band_eV": null}, {"charges": "-1/-2", "rests_on": "the carrier's orbital in the distorted cell without it, which avoids self-interaction", "above_valence_band_eV": 1.05, "below_conduction_band_eV": 0.36, "kind": "hole localised at the defect"}], "formation_energy_with_fermi_level_at_valence_band_top_eV": {"0": 3.48, "-1": 4.14, "-2": 5.19}, "formation_energy_with_fermi_level_in_mid_gap_eV": 3.43, "growth_for_these_energies": {"favours_the_defect": "most", "chemical_potentials_from_elements_at_0_K_eV": {"K": -0.86, "In": -0.34}, "in_equilibrium_with": ["solid KInP from Alexandria", "solid K₂P₃ from the Materials Project"]}, "unpaired_electrons": {"0": 0, "-1": 1, "-2": 0}}, "bader_charges": {"method": "Bader's partition of r²SCAN+rVV10's density in our DFT code, on VASP's structures and spins, in units of e. They are usually much smaller than formal charges.", "by_the_cell's_charge": {"0": {"guest": 0.76, "atom_that_it_replaces": 0.97, "nearest_neighbours": [{"element": "In", "count": 2, "mean_charge": 0.92, "in_the_perfect_crystal": 0.97}, {"element": "P", "count": 6, "mean_charge": -0.92, "in_the_perfect_crystal": -0.97}]}, "−2": {"guest": 0.72, "atom_that_it_replaces": 0.97, "nearest_neighbours": [{"element": "In", "count": 1, "mean_charge": 0.89, "in_the_perfect_crystal": 0.97}, {"element": "P", "count": 4, "mean_charge": -1.0, "in_the_perfect_crystal": -0.97}]}}}, "second_code": {"method": "Our DFT code repeated the stable states in r²SCAN+rVV10 as single points on VASP's structures and spins, with its own PAW files and its own energies of the elements. It then searched each for a lower electronic state, with the spin free and the atoms held. The structures, the band edges, any change in a larger supercell and any hydrogen-like estimate are taken from the first calculation, so those aren't checked. For a localised carrier only the closed shell at its structure was repeated, since its energy is taken from that.", "levels_above_valence_band": {"(−1/−2)": {"VASP_eV": 1.05, "dft_eV": 1.04, "difference_as_percent_of_the_gap": -0.8}}, "formation_energy_from_the_elements_in_mid_gap": {"VASP_eV": 2.93, "dft_eV": 2.92, "difference_as_percent": -0.2}, "search_by_charge": {"0": "It found no state more than 0.05 eV lower.", "−2": "It found no state more than 0.05 eV lower."}}}, "HSE06": {"method": {"name": "HSE06 supercell at one k-point, with the atoms relaxed from where r²SCAN+rVV10 left them after a search in PBEsol, and corrected for its size, with r²SCAN+rVV10's changes of energy in a larger supercell of 128 atoms at four k-points", "program": "Our DFT code, after the semilocal runs in VASP 6.6.1, with our own scripts for the search, the relaxations and the size correction", "known_error": "As it's run here, against 18 measured levels of s and p elements on a site (13 in Si or Ge), this method was 0.08 eV off on average, or 9% of the gap (36% at worst), and mostly too high, where guessing mid-gap is 32% off. That passed our mark. The tests of the method as it's run here weren't blind: the calculation, and our rules for which values count, were refined after results on those cases had been seen, though nothing was fitted to them. It usually binds a localised hole less deeply than the study in r²SCAN does."}, "values": {"host_band_gap_eV": 1.42, "stable_charges": [0, -1, -2], "further_charges_may_be_stable": true, "transition_levels": [{"charges": "0/-1", "above_valence_band_eV": 0.7, "below_conduction_band_eV": 0.72}, {"charges": "-1/-2", "above_valence_band_eV": 0.93, "below_conduction_band_eV": 0.49}], "capture_of_a_carrier": {"charge_before": 0, "captures": "electron", "zero_phonon_line_eV": 0.72, "relaxation_energy_eV": 0.81, "mean_phonon_energy_meV": 17, "huang_rhys_factor": 47.7, "classical_barrier_to_nonradiative_capture_eV": 0.0, "emission_peak_if_radiative_eV": null, "emission_width_at_300_K_eV": null}}}, "DD-RSH-CAM": {"method": {"name": "DD-RSH-CAM supercell at one k-point, with the atoms relaxed from where r²SCAN+rVV10 left them after a search in PBEsol, and corrected for its size, with r²SCAN+rVV10's changes of energy in a larger supercell of 128 atoms at four k-points", "program": "Our DFT code, after the semilocal runs in VASP 6.6.1, with our own scripts for the search, the relaxations and the size correction", "known_error": "As it's run here, against 16 measured levels of s and p elements on a site (13 in Si or Ge), this method was 0.10 eV off on average, or 10% of the gap (42% at worst), and mostly too high, where guessing mid-gap is 31% off. That passed our mark. It gave no value for 2 more. The tests of the method as it's run here weren't blind: the calculation, and our rules for which values count, were refined after results on those cases had been seen, though nothing was fitted to them. Localised holes have come out over 1 eV too deep, which for Li in MgO is over 150% of the measured depth."}, "values": {"host_band_gap_eV": 1.45, "stable_charges": [0, -1, -2], "further_charges_may_be_stable": true, "transition_levels": [{"charges": "0/-1", "above_valence_band_eV": 0.8, "below_conduction_band_eV": 0.65}, {"charges": "-1/-2", "above_valence_band_eV": 1.0, "below_conduction_band_eV": 0.45}], "capture_of_a_carrier": {"charge_before": -1, "captures": "hole", "zero_phonon_line_eV": 0.8, "relaxation_energy_eV": 0.86, "mean_phonon_energy_meV": 10, "huang_rhys_factor": 89.0, "classical_barrier_to_nonradiative_capture_eV": 0.0, "emission_peak_if_radiative_eV": null, "emission_width_at_300_K_eV": null}}}}, "formation_energy_from_the_elements_in_mid_gap": {"about": "The guest comes from its element at 0 K, and any atom that it replaces returns to its own, so no compound limits their chemical potentials. The Fermi level is in the middle of HSE06's gap, and each method has its own lowest charge there. The elements have r²SCAN's structures and magnetic orders in each method, but for weak moments and moves worth under 0.05 eV, and any change that r²SCAN found in a larger supercell is added in each. Unless it's noted otherwise, the r²SCAN and rev-vdW-DF2 values are VASP's, shifted by our DFT code's difference from it on single points in r²SCAN. The HSE06 value comes from the same code and supercells as its levels, with no dispersion forces. The rev-vdW-DF2 value comes from single points in VASP on r²SCAN's structures and spins, at each charge within 0.5 eV of the lowest in r²SCAN. HSE06's and rev-vdW-DF2's formation energies haven't been checked against measurements.", "r²SCAN+rVV10": {"program": "VASP, shifted towards our DFT code", "charge": -1, "energy_eV": 2.92}, "HSE06": {"program": "our DFT code", "charge": -1, "energy_eV": 3.33, "by_charge_with_fermi_level_at_valence_band_top_eV": {"0": 3.33, "−1": 4.03, "−2": 4.96}}, "rev-vdW-DF2": {"no_value": "In r²SCAN the state in mid-gap has a localised carrier that this functional isn't expected to hold, so it wasn't run."}, "agreement": {"on_the_sign": "they agree", "spread_eV": 0.41, "spread_as_percent_of_the_mean_size": 13}}, "explaining_quantities": {"about": "These are for the first supercell, and the charges that came out stable, except those whose energy is only an estimate. Each functional relaxes from the last one's structure, and stops once it's predicted to gain under 8 meV more (16 in r²SCAN, after its first step), so distances may be a few hundredths of an Å off its own minimum, or still the last one's. One k-point can split bonds that should be equal, by as much as 6% for a soft centre in a narrow gap, and so a splitting of that size doesn't show a real distortion. A guest's move off its site may be false too. Orbitals are Kohn–Sham ones at the supercell's one k-point, which misses the band edges, and count from that functional's own valence-band top with no correction for the cell's charge, so they aren't transition levels. The nearest atoms needn't all be bonded.", "host_band_edges_on_r²SCAN+rVV10's_structure_with_the_mean_potentials_aligned": {"r²SCAN+rVV10": {"valence_band_top_eV": 0.0, "conduction_band_bottom_eV": 1.06}, "HSE06": {"valence_band_top_eV": -0.24, "conduction_band_bottom_eV": 1.18}}, "host_static_permittivity_in_r²SCAN_principal_values": [12.5, 12.5, 12.5], "r²SCAN+rVV10": {"moments_and_shares": "within VASP's atomic spheres", "nearest_atoms_of_the_replaced_atom_Å": {"P": [2.54, 2.55, 2.55, 2.55]}, "by_charge": {"0": {"nearest_atoms_Å": {"P": [2.94, 3.03, 3.09, 3.1, 3.52, 3.52], "In": [3.46, 3.47, 3.67, 3.67]}, "guest_off_its_site_Å": 1.32, "largest_move_of_a_host_atom_Å": 1.34, "the_cell's_moment_μB": 0, "highest_filled_orbital": {"eV": -0.17, "percent_on_the_guest": 0}, "lowest_empty_orbital": {"eV": 1.55, "percent_on_the_guest": 3}}, "-1": {"nearest_atoms_Å": {"P": [2.79, 2.8, 2.97, 2.99]}, "guest_off_its_site_Å": 1.05, "largest_move_of_a_host_atom_Å": 0.92, "percent_of_the_trapped_carrier_on_the_guest": 6}, "-2": {"nearest_atoms_Å": {"P": [2.84, 2.9, 2.94, 2.97], "In": [3.43, 3.49]}, "largest_move_of_a_host_atom_Å": 1.35, "the_cell's_moment_μB": 0, "highest_filled_orbital": {"eV": 0.45, "percent_on_the_guest": 4}, "lowest_empty_orbital": {"eV": 2.17, "percent_on_the_guest": 0}}}}, "HSE06": {"moments_and_shares": "Hirshfeld's and Voronoi's, in our DFT code", "nearest_atoms_of_the_replaced_atom_Å": {"P": [2.54, 2.55, 2.55, 2.55]}, "by_charge": {"0": {"nearest_atoms_Å": {"P": [2.94, 3.04, 3.09, 3.09, 3.55, 3.56], "In": [3.48, 3.48]}, "guest_off_its_site_Å": 1.28, "largest_move_of_a_host_atom_Å": 1.35, "the_cell's_moment_μB": 0, "highest_filled_orbital": {"eV": -0.2, "percent_on_the_guest": 2}, "lowest_empty_orbital": {"eV": 2.0, "percent_on_the_guest": 3}}, "-1": {"nearest_atoms_Å": {"P": [2.8, 2.81, 2.98, 3.0]}, "guest_off_its_site_Å": 1.03, "largest_move_of_a_host_atom_Å": 0.94, "the_cell's_moment_μB": 1, "moment_on_the_guest_μB": 0.06, "highest_filled_orbital": {"eV": 0.22, "percent_on_the_guest": 4}, "lowest_empty_orbital": {"eV": 1.3, "percent_on_the_guest": 6}}, "-2": {"nearest_atoms_Å": {"P": [2.85, 2.91, 2.91, 2.94], "In": [3.5, 3.54]}, "guest_off_its_site_Å": 0.96, "largest_move_of_a_host_atom_Å": 1.29, "the_cell's_moment_μB": 0, "highest_filled_orbital": {"eV": 0.39, "percent_on_the_guest": 4}, "lowest_empty_orbital": {"eV": 2.6, "percent_on_the_guest": 0}}}}, "DD-RSH-CAM": {"moments_and_shares": "Hirshfeld's and Voronoi's, in our DFT code", "nearest_atoms_of_the_replaced_atom_Å": {"P": [2.54, 2.55, 2.55, 2.55]}, "by_charge": {"0": {"nearest_atoms_Å": {"P": [2.93, 3.03, 3.07, 3.07, 3.53, 3.53], "In": [3.47, 3.47]}, "guest_off_its_site_Å": 1.29, "largest_move_of_a_host_atom_Å": 1.34, "the_cell's_moment_μB": 0, "highest_filled_orbital": {"eV": -0.21, "percent_on_the_guest": 2}, "lowest_empty_orbital": {"eV": 2.1, "percent_on_the_guest": 3}}, "-1": {"nearest_atoms_Å": {"P": [2.79, 2.8, 2.97, 2.98]}, "guest_off_its_site_Å": 1.06, "largest_move_of_a_host_atom_Å": 0.95, "the_cell's_moment_μB": 1, "moment_on_the_guest_μB": 0.06, "highest_filled_orbital": {"eV": 0.24, "percent_on_the_guest": 4}, "lowest_empty_orbital": {"eV": 1.44, "percent_on_the_guest": 6}}, "-2": {"nearest_atoms_Å": {"P": [2.83, 2.91, 2.91, 2.95], "In": [3.45, 3.5]}, "largest_move_of_a_host_atom_Å": 1.34, "the_cell's_moment_μB": 0, "highest_filled_orbital": {"eV": 0.39, "percent_on_the_guest": 4}, "lowest_empty_orbital": {"eV": 2.69, "percent_on_the_guest": 0}}}}}, "structure": {"host": {"relaxed_in": "r²SCAN+rVV10", "relaxed_by": "our DFT code", "cell": {"a": 5.886}, "sites": [["In", "4a", 0, 0, 0], ["P", "4c", 0.25, 0.25, 0.25]], "starting_structure": "a measured one from the Crystallography Open Database"}, "defect_in_r²SCAN+rVV10": {"supercell_vectors_Å": [[-8.829, 0.0, 8.829], [0.0, 8.829, 8.829], [-8.829, 8.829, 0.0]], "the_16_nearest_atoms_from_the_guest_by_charge_Å": {"0": [["P", 2.08, -0.14, -2.08], ["P", -2.11, -0.54, 2.11], ["P", -1.02, 2.5, -1.5], ["P", 1.5, 2.5, 1.03], ["In", 0.14, -1.77, 2.97], ["In", -2.98, -1.76, -0.14], ["P", -1.17, -2.89, -1.62], ["P", 1.62, -2.9, 1.16], ["In", 3.28, -1.58, -0.4], ["In", 0.4, -1.58, -3.29], ["In", -2.67, 1.85, 2.66], ["In", 3.12, 1.35, 2.57], ["In", -2.57, 1.35, -3.12], ["P", 1.71, -0.17, 4.15], ["P", -4.16, -0.17, -1.72], ["In", 0.24, -4.53, -0.25]], "-1": [["P", 1.9, -0.56, -1.96], ["P", -1.91, -0.88, 1.84], ["P", 1.43, 2.34, 1.14], ["P", -1.2, 2.31, -1.48], ["In", 0.1, -2.04, 2.94], ["In", -3.0, -2.02, -0.17], ["In", 3.16, -1.91, -0.28], ["In", 0.21, -1.9, -3.23], ["P", 1.57, -3.28, 1.24], ["P", -1.31, -3.28, -1.64], ["In", 3.01, 1.11, 2.67], ["In", -2.86, 1.22, 2.79], ["In", -2.74, 1.11, -3.07], ["P", 1.6, -0.43, 4.21], ["P", -4.28, -0.43, -1.67], ["In", 3.18, 1.1, -3.25]], "-2": [["P", 1.91, -0.59, -2.01], ["P", -1.84, -1.4, 1.75], ["P", 1.7, 2.23, 0.88], ["P", -0.96, 2.19, -1.76], ["In", 0.38, -2.23, 2.59], ["In", -2.66, -2.2, -0.48], ["In", -2.57, 0.89, 2.48], ["In", 3.36, -2.04, -0.6], ["In", 0.49, -2.04, -3.47], ["P", 1.89, -3.51, 0.95], ["In", 3.27, 0.96, 2.38], ["P", -1.04, -3.51, -1.99], ["In", -2.48, 0.96, -3.35], ["P", 1.86, -0.61, 3.9], ["P", -4.0, -0.62, -1.96], ["In", 0.46, 3.8, 2.39]]}}}, "notes": {"on all the methods": ["Charges from 0 to −2 were calculated, in a supercell of 54 atoms whose images lie 12.5 Å apart. There, at one mean-value k-point, away from Γ, VASP relaxed 41 defect structures with PBEsol, and then, with r²SCAN+rVV10, the best at each charge that the defect held. A relaxation stops, often at its first step in the second functional, once it is predicted to gain under 4 meV more in the first or 8 meV in the second (16 after its first step), and that gain is counted. One that runs out of steps may have up to 50 meV left. The size correction (after Kumagai and Oba) uses a static permittivity of 12.5. Of the structures in PBEsol, 28 began from random distortions, at charges of 0, −1 and −2. Where PBEsol left other forms near the best there, the lowest few were relaxed in r²SCAN+rVV10 too. Last, four in PBEsol began from the best structure of a nearby charge. That stage found no clearly lower state that is counted. Since the first supercell's size can decide between close structures, three more of them, at charges of 0 and −2, were relaxed in r²SCAN+rVV10 in a larger one too. No clearly lower state came of that.", "No run was made at a positive charge, since the search stops where PBEsol shows no level of the defect's own for more holes, so such a state isn't ruled out.", "This K has no valence electron left to give once the defect's charge is −2, so at 0 the further holes are on the host's atoms.", "Only the nearest neighbours are listed, so longer bonds may be left out.", "Every value leaves out spin–orbit coupling, which in r²SCAN+rVV10 narrows the host's gap by 0.03 eV (3%).", "The host was relaxed with its symmetry kept. On a coarser k-mesh that both codes took, VASP's gap with the supercell's PAW files differs from our DFT code's in HSE06 by −0.004 eV (−0.2%), and in DD-RSH-CAM by −0.016 eV (−1.1%).", "DD-RSH-CAM's share of exact exchange comes from the electronic permittivity in r²SCAN, and wasn't made self-consistent. Fitted to the screening in the random-phase approximation on r²SCAN's bands, its inverse range is 1.20 Å⁻¹.", "The search can still miss a lower structure. In 91 settled defects of a random sample, twelve further random starting structures at each charge that they held lowered the least energy at some Fermi level by over 0.1 eV in 11, in r²SCAN's first supercell. The median of those falls was 0.4 eV (17% of the gap), and the largest 1.9 eV. Counting unstable charges too, 27 of 424 states fell by over 0.1 eV. This record's values include no such further random structures.", "To scale any error here, 0.1 eV is 7.1% of this crystal's gap in HSE06. The tests and other runs of ours that the methods' notes cite mostly used earlier builds of the programs."], "on r²SCAN+rVV10": ["Aligned by the mean electrostatic potential, HSE06's valence-band top lies 0.24 eV below r²SCAN+rVV10's, and its conduction-band bottom 0.12 eV above r²SCAN+rVV10's, whose gap is 1.06 eV with the supercell's settings. Unless it is said below, a deep level stays put while those edges move, so its depth changes by that edge's shift.", "With r²SCAN+rVV10, VASP also relaxed the states that are stable or nearly so in a larger supercell, of 128 atoms whose images lie 16.6 Å apart, and corrected them likewise. That changed their energies by +0.66 eV at 0, +0.18 eV at −1, +0.11 eV at −1 with the hole trapped, +0.11 eV at −1 with the hole trapped in another way and −0.07 eV at −2. In that cell they and the perfect crystal were last relaxed with four k-points in place of one, which by itself changed their energies by up to 0.09 eV, except that a state with a trapped or a widely spread carrier kept one, and takes that change from a state without it. The results include those changes, while the structures and the relaxation that follows a capture are the first cell's. Any other charge takes the change of the nearest one that was repeated without a trapped carrier. Counting from the valence-band top, the first cell alone gave (0/−1) at 1.21 eV; (−1/−2) at 1.23 eV. A still larger cell might move (−1/−2) and the formation energy by up to as much again, either way.", "The level (0/−1) isn't settled, since if the localised hole comes out too deep, it comes out too near the valence band. The crossing (0/−2) doesn't depend on that, and lies 0.86 eV above the valence-band top. At the level (−1/−2) the hole is localised on and around one P (one with 3 In and 1 K neighbours). Its energy is taken from the orbital that it empties, in the distorted cell with that orbital filled, since r²SCAN would spread it out, and moves with the valence-band top from r²SCAN to HSE06.", "At a charge of −2, it has 4 P at 2.84 to 2.97 Å and 1 In at 3.43 Å, where In had 4 P at 2.55 Å, and lies 1.1 Å off the site, and one P atom has moved 1.3 Å away from the defect's site. At a charge of 0, it has 6 P at 2.94 to 3.52 Å and 2 In at 3.46 Å, where In had 4 P at 2.55 Å, and lies 1.3 Å off the site, and one P atom has moved 1.3 Å away from the defect's site, and two P have formed a bond of 2.29 Å. At a charge of −1 the defect has the localised hole. 38% of its orbital is on one P, with 28% in all on two more P and 6% on one K, up to 5.4 Å away. The first P's 3 bonds to In, of 2.51 Å, change by between −0.01 and +0.04 Å, and its bond to K, of 2.90 Å, shortens by 0.11 Å. The P moves 0.41 Å relative to those neighbours.", "The following capture's numbers are only for information, and aren't settled, since the carrier is loosely trapped, and in an earlier test in GaN such a one's emission came out 0.8 eV too low, or 23% of its gap. At a charge of −1 the defect can capture an electron from the conduction-band bottom, which frees 0.36 eV. The atoms then move, by 5.7 amu^½ Å in mass-weighted distance, and give 0.47 eV to phonons, which is more than that, so it gives off no light. Of that relaxation, 0.08 eV is the correction for the cell's size, mostly for the ions' polarisation beyond it. The motion and its forces are only those within the cell. By the forces that set off that motion, the phonons' mean energy is 20 meV, and so the Huang–Rhys factor is 23. The two states' parabolas cross 0.01 eV up, which is the classical barrier to capture without light. Any error in HSE06's gap passes into these energies.", "These numbers aren't settled, and are only for information. Counted from the valence-band top, the runs put the level (0/−1) at 0.66 eV.", "In GaN, two holes that spread as far over their neighbours as this one still came out about 0.2 eV too deep, or 6% of its gap, in the larger supercell. The charge −1 is stable by only 0.20 eV, which is within this method's error, so it may not be stable at all.", "The chemical potentials rest on energies at 0 K in r²SCAN+rVV10, by our DFT code, of the elements, the host and any competing phases, each relaxed within its symmetry and searched for lower magnetic states in small cells. Those phases were picked from lists of known and predicted crystals by earlier calculations and learned potentials' estimates, so one may have been missed. Unmeasured cells that seem to be only the host with a little of the guest weren't counted.", "The potentials depend on a compound of which our lists have no measured structure. If it isn't really so stable, the defect would usually cost less.", "At a charge of 0 the larger supercell changed the energy by far more than is usual, so the two cells may have relaxed to different structures, and the energies and levels there are less sure."], "on HSE06": ["Our DFT code then relaxed the perfect cell and four of the defect's structures in HSE06, on the same lattice but without dispersion forces. The perfect cell's atoms hardly moved. The valence-band top is the perfect cell's highest level, moved by HSE06's step from its k-point to the true top, and the gap of 1.4 eV is HSE06's by our DFT code.", "At each structure's end our DFT code searched for a lower electronic state, with the net spin free. The atoms were held in that search, so it can miss a state that is lower only once they have moved. For the states that count it found none more than 0.03 eV lower.", "With r²SCAN+rVV10, VASP also relaxed the states that are stable or nearly so in a larger supercell, of 128 atoms whose images lie 16.6 Å apart, and corrected them likewise. That changed their energies by +0.66 eV at 0, +0.11 eV at −1 and −0.07 eV at −2. In that cell they and the perfect crystal were last relaxed with four k-points in place of one, which by itself changed their energies by up to 0.09 eV, except that a state with a trapped or a widely spread carrier kept one, and takes that change from a state without it. HSE06 wasn't run in that cell, and its energies at those charges are given the same changes. A still larger cell might move a level by up to as much again, either way. Any other charge takes the change of the nearest one that was repeated without a trapped carrier. Where its own hole is spread and not trapped, that state takes the change of the one without it.", "As the Fermi level rises through the gap, the defect's charge goes from 0 to −1, then −2. (0/−1) lies 0.70 eV above the valence-band top and 0.72 eV below the conduction-band bottom. (−1/−2) lies 0.93 eV above the valence-band top and 0.49 eV below the conduction-band bottom. No positive state was found to be stable in the gap.", "That study's energy at a charge of −1 isn't plain r²SCAN's, whose self-interaction tends to spread a carrier. The trapped hole's energy is taken from its orbital, as calculated in the same structure without that carrier.", "At a charge of −2, it has 4 P at 2.85 to 2.94 Å, where In had 4 P at 2.55 Å, and lies 1.0 Å off the site, and one P atom has moved 1.3 Å away from the defect's site. At a charge of −1, with one unpaired electron and 61% of the atoms' spin on two P, it has 4 P at 2.80 to 3.00 Å, where In had 4 P at 2.55 Å, and lies 1.0 Å off the site, and one P atom has moved 0.9 Å away from the defect's site. At a charge of 0, it has 6 P at 2.94 to 3.56 Å and 2 In at 3.48 Å, where In had 4 P at 2.55 Å, and lies 1.3 Å off the site, and one P atom has moved 1.3 Å away from the defect's site, and two P have formed a bond of 2.29 Å.", "The defect's own relaxation in HSE06 gained 0.02 eV at 0, 0.01 eV at −1 and 0.03 eV at −2. Methods can differ by half an eV or more on such a carrier, even on one structure.", "At a charge of 0 the defect can capture an electron from the conduction-band bottom, which frees 0.72 eV. The atoms then move, by 9.0 amu^½ Å in mass-weighted distance, and give 0.81 eV to phonons, which is more than that, so it gives off no light. Of that relaxation, 0.04 eV is the correction for the cell's size, mostly for the ions' polarisation beyond it. The motion and its forces are only those within the cell. By the forces that set off that motion, the phonons' mean energy is 17 meV, and so the Huang–Rhys factor is 48. The two states' parabolas cross 0.00 eV up, which is the classical barrier to capture without light. Any error in HSE06's gap passes into these energies. Stiff modes rule the phonons' mean energy, so the Huang–Rhys factor is a lower bound. This hybrid's light, as it's calculated here, wasn't checked against measurement. This capture's relaxation rests on one k-point in the first supercell, and has no usable check on more. ", "The charge −1 is stable by only 0.12 eV, which is within this method's error, so it may not be stable at all.", "The search can miss holes that are trapped on separate anions, and the hybrid was given a further start for them only where its notes say so, on one choice of atoms. So a state with several holes may lie lower than any here, by some tenths of an eV or more, which would move or add levels on the valence band's side.", "At a charge of 0 the larger supercell changed the energy by far more than is usual, so the two cells may have relaxed to different structures, and the energies and levels there are less sure. The capture's numbers may then be far off, since its energy includes that change, and its relaxation is the first cell's."], "on DD-RSH-CAM": ["Our DFT code then relaxed the perfect cell and four of the defect's structures in DD-RSH-CAM, on the same lattice but without dispersion forces. The perfect cell's atoms hardly moved. The valence-band top is the perfect cell's highest level, moved by DD-RSH-CAM's step from its k-point to the true top, and the gap of 1.5 eV is DD-RSH-CAM's by our DFT code. DD-RSH-CAM's share of exact exchange falls from 100% at short range to 10% at long range, which is the inverse of the crystal's electronic permittivity, and is half way between at 0.4 Å.", "At each structure's end our DFT code searched for a lower electronic state, with the net spin free. The atoms were held in that search, so it can miss a state that is lower only once they have moved. For the states that count it found none more than 0.03 eV lower.", "With r²SCAN+rVV10, VASP also relaxed the states that are stable or nearly so in a larger supercell, of 128 atoms whose images lie 16.6 Å apart, and corrected them likewise. That changed their energies by +0.66 eV at 0, +0.11 eV at −1 and −0.07 eV at −2. In that cell they and the perfect crystal were last relaxed with four k-points in place of one, which by itself changed their energies by up to 0.09 eV, except that a state with a trapped or a widely spread carrier kept one, and takes that change from a state without it. DD-RSH-CAM wasn't run in that cell, and its energies at those charges are given the same changes. A still larger cell might move a level by up to as much again, either way. Any other charge takes the change of the nearest one that was repeated without a trapped carrier. Where its own hole is spread and not trapped, that state takes the change of the one without it.", "As the Fermi level rises through the gap, the defect's charge goes from 0 to −1, then −2. (0/−1) lies 0.80 eV above the valence-band top and 0.65 eV below the conduction-band bottom. (−1/−2) lies 1.00 eV above the valence-band top and 0.45 eV below the conduction-band bottom. No positive state was found to be stable in the gap.", "That puts (−1/−2) 0.36 eV below HSE06's conduction-band bottom. That study's energy at a charge of −1 isn't plain r²SCAN's, whose self-interaction tends to spread a carrier. The trapped hole's energy is taken from its orbital, as calculated in the same structure without that carrier.", "At a charge of −2, it has 4 P at 2.83 to 2.95 Å and 1 In at 3.45 Å, where In had 4 P at 2.55 Å, and lies 1.0 Å off the site, and one P atom has moved 1.3 Å away from the defect's site. At a charge of −1, with one unpaired electron and 62% of the atoms' spin on two P, it has 4 P at 2.79 to 2.98 Å, where In had 4 P at 2.55 Å, and lies 1.1 Å off the site, and one P atom has moved 0.9 Å away from the defect's site. At a charge of 0, it has 6 P at 2.93 to 3.53 Å and 2 In at 3.47 Å, where In had 4 P at 2.55 Å, and lies 1.3 Å off the site, and one P atom has moved 1.3 Å away from the defect's site, and two P have formed a bond of 2.29 Å.", "The defect's own relaxation in DD-RSH-CAM gained 0.01 eV at 0, 0.01 eV at −1 and 0.02 eV at −2. Methods can differ by half an eV or more on such a carrier, even on one structure.", "At a charge of −1 the defect can capture a hole from the valence-band top, which frees 0.80 eV. The atoms then move, by 9.2 amu^½ Å in mass-weighted distance, and give 0.86 eV to phonons, which is more than that, so it gives off no light. Of that relaxation, 0.03 eV is the correction for the cell's size, mostly for the ions' polarisation beyond it. The motion and its forces are only those within the cell. By the forces that set off that motion, the phonons' mean energy is 10 meV, and so the Huang–Rhys factor is 89. The two states' parabolas cross 0.00 eV up, which is the classical barrier to capture without light. Any error in DD-RSH-CAM's gap passes into these energies. Stiff modes rule the phonons' mean energy, so the Huang–Rhys factor is a lower bound. This hybrid's light, as it's calculated here, wasn't checked against measurement. This capture's relaxation rests on one k-point in the first supercell, and has no usable check on more. ", "The charge −1 is stable by only 0.10 eV, which is within this method's error, so it may not be stable at all.", "The search can miss holes that are trapped on separate anions, and the hybrid was given a further start for them only where its notes say so, on one choice of atoms. So a state with several holes may lie lower than any here, by some tenths of an eV or more, which would move or add levels on the valence band's side.", "At a charge of 0 the larger supercell changed the energy by far more than is usual, so the two cells may have relaxed to different structures, and the energies and levels there are less sure. The capture's numbers may then be far off, since its energy includes that change, and its relaxation is the first cell's."]}, "run_times": ["HSE06 single point, with a search for lower states, in our DFT code (54 atoms): 141 s on 8 vCPUs (AMD EPYC).", "HSE06 relaxation, with a search for lower states, in our DFT code (54 atoms): 51 s on 8 vCPUs (AMD EPYC).", "HSE06 band edges of the host in our DFT code (2 atoms): 5 s on 16 vCPUs (AMD EPYC).", "HSE06 relaxation, with a search for lower states, in our DFT code, 4 runs (54 atoms): 12 to 19 s each on one H200.", "DD-RSH-CAM single point, with a search for lower states, in our DFT code (54 atoms): 185 s on 8 vCPUs (AMD EPYC).", "DD-RSH-CAM relaxation, with a search for lower states, in our DFT code (54 atoms): 76 s on 8 vCPUs (AMD EPYC).", "DD-RSH-CAM band edges of the host in our DFT code (2 atoms): 6 s on 16 vCPUs (AMD EPYC).", "DD-RSH-CAM relaxation, with a search for lower states, in our DFT code, 4 runs (54 atoms): 17 to 51 s each on one H200.", "HSE06 single point, with a search for lower states, in our DFT code (54 atoms): 14 s on one H200.", "DD-RSH-CAM single point, with a search for lower states, in our DFT code (54 atoms): 10 s on one H200.", "HSE06 single point of a reference in our DFT code, 2 runs (1 atoms): 9 to 15 s each on 8 vCPUs (AMD EPYC).", "r²SCAN+rVV10 single point, with a search for lower states, in our DFT code, 4 runs (54 atoms): 25 to 41 s each on 8 vCPUs (AMD EPYC).", "r²SCAN+rVV10 single point of a reference in our DFT code, 2 runs (1 atoms): 3 s each on 8 vCPUs (AMD EPYC, Intel Xeon)."]}